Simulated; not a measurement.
{"formula": "Cd3SeS2", "space_group": "Fdd2", "property": "point defect", "of": {"defect": "Se on S's site", "site": ["S", "8a", 0, 0, 0.1292]}, "method": {"name": "r²SCAN+rVV10 supercell at one k-point, searched from several starting structures in PBEsol, corrected for its size, and set against HSE06's band edges", "program": "VASP 6.6.1, with our DFT code for the band edges and the permittivity, and pydefect 0.10.1 for the correction"}, "notes": ["An electron that might trap itself beside it wasn't sought. Only the nearest neighbours are listed, so longer bonds may be left out.", "The remaining notes are on the crystal's structure and ground state.", "The gap in r²SCAN+rVV10 is typically 20 to 30% too narrow, by our tests."], "caution": "Some of these results are doubtful; see the notes after them.", "values": {"host_band_gap_eV": 1.89, "stable_charges": [0], "transition_levels": [], "formation_energy_with_fermi_level_at_valence_band_top_eV": {"+2": 0.91, "0": 0.03}, "formation_energy_with_fermi_level_in_mid_gap_eV": 0.03, "growth_for_these_energies": {"favours_the_defect": "most", "chemical_potentials_from_elements_at_0_K_eV": {"Se": -1.45, "S": -1.57}, "in_equilibrium_with": ["solid CdS from the Materials Project", "solid CdSe from the Materials Project"]}}, "structure": {"cell": {"a": 8.391, "b": 25.18, "c": 11.857}, "sites": [["Cd", "16b", 0.0003, 0.2462, 0], ["Cd", "16b", 0.007, 0.0815, 0.5045], ["Cd", "16b", 0.0073, 0.4174, 0.5066], ["Se", "16b", 0.0007, 0.3317, 0.1283], ["S", "8a", 0, 0, 0.1292], ["S", "8a", 0, 0, 0.6293], ["S", "16b", 0.0004, 0.1656, 0.1284]], "relaxed_in": "r²SCAN+rVV10", "starting_structure": "a calculated one from the Alexandria database"}, "ground_state": {"method": "r²SCAN+rVV10", "program": "our DFT code", "energy_above_hull_meV_per_atom": 5, "magnetic_order": "none"}, "notes_on_the_results": {"notes": ["Charges from +2 to −2 were calculated, in a supercell of 72 atoms whose images lie 11.9 Å apart. There, at one mean-value k-point, away from Γ, VASP relaxed 18 defect structures with PBEsol, and then, with r²SCAN+rVV10, the best at each charge that the defect held. A relaxation stops, often at its first step in the second functional, once it is predicted to gain under 4 meV more in the first or 8 meV in the second, and that gain is counted. One that runs out of steps may have up to 50 meV left. The size correction (after Kumagai and Oba) uses a static permittivity of 9.3. Of three sites it is on the one that is lowest at a charge of 0, by 0.01 and 0.02 eV in PBEsol. Its other charges were started only there, and on another site its levels may differ.", "Aligned by the mean electrostatic potential, HSE06's valence-band top lies 0.33 eV below r²SCAN+rVV10's, and its conduction-band bottom 0.26 eV above r²SCAN+rVV10's, whose gap is 1.31 eV with the supercell's settings. Unless it is said below, a deep level stays put while those edges move, so its depth changes by that edge's shift.", "The defect is neutral at every Fermi level, with no level in the gap. No positive state was found to be stable in the gap (though the crossing (+2/0) lies only 0.44 eV inside the valence band).", "At a charge of 0, it has 4 Cd at 2.63 Å, where S had 4 Cd at 2.54 Å.", "These energies put the crystal 5 meV per atom above its competing phases of other formulas, which is within the functional's error, so it is taken as level with them, which narrows the chemical potentials' range or fixes them."], "on_the_method": {"known_error": "This sort of defect wasn't checked systematically, but donors' levels deeper than 0.1 eV were 0.4 eV from measured ones on average, and anion vacancies' 0.6 eV; formation energies were 0.5 eV off for Schottky and Frenkel pairs, nearly all in halides, and a like calculation of neutral oxygen vacancies was 0.8 eV off."}}, "run_times": {"this_property": ["Our DFT code, r²SCAN single point (24 atoms, 25 k-points): 76 s on 4 vCPUs (AMD EPYC).", "Our DFT code, r²SCAN single point (24 atoms, 75 k-points): 25 s on 16 vCPUs (AMD EPYC).", "Our DFT code, r²SCAN single point with band energies (24 atoms, 25 k-points, bands at 33 k-points): 31 s on 16 vCPUs (AMD EPYC).", "Our DFT code, r²SCAN single point with band energies (24 atoms, 25 k-points, bands at 4 k-points): 43 s on 4 vCPUs (AMD EPYC).", "Our DFT code, HSE06 single point (24 atoms, 32 k-points): 5.1 min on 32 vCPUs (AMD EPYC).", "Our DFT code, r²SCAN single point with band energies (24 atoms, 32 k-points, bands at 4 k-points): 32 s on 4 vCPUs (AMD EPYC).", "Our DFT code, r²SCAN DFPT Γ-point phonons, permittivity and Born charges with their ground state (24 atoms, 48 k-points, 160-point k-mesh for the density and further k-points of its own for the field's response): 8.0 min on 16 vCPUs (AMD EPYC).", "pydefect, finite-size charge corrections, 13 runs: 2 to 3 s each on 4 vCPUs (AMD EPYC), summing to 34 s.", "Its runs, timed or not, include those on the perfect crystal, and any on an element, but not those behind its hull of competing phases."]}}